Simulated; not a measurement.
{"formula": "CaZrGeO5", "space_group": "P-1", "property": "point defect", "of": {"defect": "Al on Ge's site"}, "method": {"name": "HSE06 supercell at one k-point, with the atoms held where r²SCAN left them after a search in PBEsol, and corrected for its size", "program": "VASP 6.6.1, with our DFT code for the band gap and the permittivities, and pydefect 0.10.1 for the correction", "known_error": "Only two deep acceptors' levels were checked, which were 0.06 and 0.13 eV deeper than measured; it binds localised holes less deeply than our study in r²SCAN, by up to 2 eV in the widest gaps."}, "notes": ["Charges from +3 to −1 were calculated, in a supercell of 80 atoms whose images lie 10.5 Å apart. There, at one mean-value k-point, away from Γ, VASP relaxed 16 defect structures with PBEsol, and then, with r²SCAN, the best at each charge that the defect held. A relaxation stops, often at its first step in the second functional, once it is predicted to gain under 4 meV more in the first or 8 meV in the second, and that gain is counted. One that runs out of steps may have up to 50 meV left. The size correction (after Kumagai and Oba) uses a static permittivity of 13 to 20 by axis.", "Only the nearest neighbours are listed, so longer bonds may be left out.", "The remaining notes are on the crystal's structure and ground state.", "The gap in r²SCAN is typically 20 to 30% too narrow, by our tests."], "caution": "Some of these results are doubtful; see the notes after them.", "values": {"host_band_gap_eV": 5.67, "stable_charges": null, "transition_levels": [{"charges": "+2/0", "above_valence_band_eV": null, "below_conduction_band_eV": null}, {"charges": "0/-1", "above_valence_band_eV": 0.93, "below_conduction_band_eV": 4.74}]}, "structure": {"cell": {"a": 5.579, "b": 5.79, "c": 7.469, "alpha": 104.42, "beta": 101.78, "gamma": 107.29}, "sites": [["Ca", "2i", 0.3462, 0.6811, 0.2052], ["Zr", "1a", 0, 0, 0], ["Zr", "1b", 0, 0, 0.5], ["Ge", "2i", 0.3148, 0.6747, 0.7508], ["O", "2i", 0.0734, 0.6627, 0.8728], ["O", "2i", 0.1028, 0.9303, 0.2509], ["O", "2i", 0.2829, 0.3748, 0.6045], ["O", "2i", 0.3112, 0.891, 0.6251], ["O", "2i", 0.3975, 0.2459, 0.0567]], "relaxed_in": "r²SCAN", "starting_structure": "a calculated one from the Materials Project"}, "ground_state": {"method": "r²SCAN", "program": "our DFT code", "energy_above_hull_meV_per_atom": 10, "magnetic_order": "none"}, "notes_on_the_results": {"notes": ["VASP then ran HSE06 on four of the defect's structures and on the perfect cell, with the atoms held. Those are the states that were stable in r²SCAN or might become so, and the hybrid hasn't tested any other charge. The valence-band top is the perfect cell's highest level, moved by r²SCAN's step from its k-point to the true top, and the gap of 5.7 eV is HSE06's by our DFT code.", "The study in r²SCAN has these doubts. The closed shell at a charge of +1 came out unstable beside a stable open one, from whose structure it wasn't started. So a lower form or spin of it may have been missed, and its energy and levels aren't settled. By this method a hole also traps itself in the perfect crystal, by 1.11 eV, so no more than the rest of its depth binds it to the defect. The hybrid ran only on its structures, so a level beside a charge of +1 isn't settled here either.", "As the Fermi level rises through the gap, the defect's charge seems to go from +2 to 0, then −1. (+2/0) isn't settled, and came out 0.89 eV above the valence-band top and 4.78 eV below the conduction-band bottom. It takes more than one electron at once (negative U), and there the charge +1 lies 0.73 eV higher. (0/−1) lies 0.93 eV above the valence-band top and 4.74 eV below the conduction-band bottom.", "Counting from the valence-band top, the study from r²SCAN's energies, in the same gap, has (+2/0) unsettled at 0.53 eV; (0/−1) at 1.33 eV. That study's energy at a charge of 0 isn't plain r²SCAN's, whose self-interaction tends to spread a carrier. The trapped hole's energy is taken from its orbital, as calculated in the same structure without that carrier. Not all of that study's levels are settled.", "At a charge of −1, it has 4 O at 1.74 to 1.78 Å, where Ge had 4 O at 1.74 to 1.77 Å. At a charge of 0, with one unpaired electron and 90% of the atoms' spin on two O, it has 4 O at 1.74 to 1.79 Å, where Ge had 4 O at 1.74 to 1.77 Å. At a charge of +2, with one unpaired electron and 68% of the atoms' spin on one O, it has 4 O at 1.70 to 1.85 Å, where Ge had 4 O at 1.74 to 1.77 Å (of which 1 O is now 2.28 Å away), and lies 0.9 Å off the site, and one O atom has moved 1.9 Å off its site, and two O have formed a bond of 1.36 Å.", "At a charge of +2, HSE06 leaves a force of 0.8 eV/Å, net of any in the perfect cell, on an atom, so that state might gain up to some tenths of an eV by relaxing. With self-interaction taken out, the study in r²SCAN traps a hole 1.33 eV from the valence-band top, at a charge of 0. Methods can differ by half an eV or more on such a carrier, even on one structure.", "HSE06 often makes so wide a gap too narrow, by a few tenths of an eV or, in the widest, by over 2 eV, so levels may lie further from one edge or both than is given, and one just inside the true gap may be missed."]}, "run_times": {"this_property": ["Our DFT code, r²SCAN single point (16 atoms, 48 k-points): 13 s on 4 vCPUs (AMD EPYC).", "Our DFT code, HSE06 single point with band energies (16 atoms, 36 k-points, bands at 2 k-points): 76 s on 16 vCPUs (AMD EPYC).", "Our DFT code, r²SCAN single point with band energies (16 atoms, 120 k-points, bands at 4 k-points): 9 s on 16 vCPUs (AMD EPYC).", "Our DFT code, r²SCAN DFPT Γ-point phonons, permittivity and Born charges with their ground state (16 atoms, 48 k-points, further k-points of its own for the field's response): 41 s on 16 vCPUs (AMD EPYC).", "pydefect, finite-size charge corrections, 25 runs: 2 to 3 s each on 4 vCPUs (AMD EPYC), summing to 65 s.", "Its runs, timed or not, include those on the perfect crystal, and the semilocal search for the defect's structures."]}}